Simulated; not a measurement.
{"step": "the O vacancy + H₂ → 2 H on its cations", "site": "a vacancy of O", "place": "0.3 Å into the amorphous HfO₂ from interface 1, amorphous HfO₂ under amorphous SiO₂", "stack": "amorphous HfO₂ on amorphous SiO₂", "series": ["the reactions of one O vacancy (at O71, a vacancy of O) in a stack of amorphous HfO₂ on amorphous SiO₂, by the reagent", "the step the O vacancy + H₂ → 2 H on its cations, at the O vacancy of amorphous SiO₂ in a stack of amorphous HfO₂ on amorphous SiO₂, by its depth at interface 1, amorphous HfO₂ under amorphous SiO₂", "the O vacancy + H₂ → 2 H on its cations, at the vacancy that O71 leaves in a stack of amorphous HfO₂ on amorphous SiO₂, and in stacks of the same bonding, by the share of Zr among Hf and Zr"], "model": "The clean cell has 225 atoms and is 11.0 × 11.0 Å in the plane. It repeats 12 Å of amorphous HfO₂ and 12 Å of amorphous SiO₂, with no vacuum. The periodic stack has 12 Å of amorphous HfO₂ and 12 Å of amorphous SiO₂, with two abrupt interfaces and no hydrogen. Both glasses were melted and quenched together, with walls to keep their cations from mixing, on the learned potential NEP89, and then annealed on the learned potential PET-MAD, while a restraint kept the layers from polarising along the normal. This one was chosen from 12 that r²SCAN relaxed, by their energies, gaps, built-in fields and odd coordinations. r²SCAN aged it by keeping whichever of 441 local disturbances lowered it, and relaxed its atoms and its period at a fixed area. It is one model of many possible local structures.", "method": "Plane-wave PAW DFT in our DFT code, with waves that fade out about a cutoff of 510 eV and end at 561, the one k-point (¼, ¼, ¼) and 0.01 eV of Gaussian smearing. A model of springs sketched routes for this step, with its possible partners and the sides from which they meet. A learned potential followed those, and proposed 2 routes. The meta-GGA r²SCAN took a single point at each one's top, and relaxed the ends of each, with all atoms free in a fixed lattice. It ran a climbing-image nudged elastic band of five inner images on 1 of them. The screened hybrid HSE06 then relaxed that route's ends and band again. The values in the double range-separated hybrid HISS are single points on HSE06's structures. The values in r²SCAN+rVV10 and the GGA RPBE are single points on r²SCAN's structures. The periodic images of each stage's fitted dipole are removed by this study's own model of layered dielectrics. Every functional's start, top and end were solved with a search for lower electronic states. This is one step at one site of one model, and another mechanism can be lower. The energies have no vibrations, tunnelling or temperature.", "known_errors": "Against 10 measured activation energies of H₂'s reaction with dangling bonds and of the H's loss, with zero-point terms, HSE06 was 0.35 eV off on average (16% of their size). That missed our marks, but beat predicting no change between like cases. The others' mean misses were: HISS 0.36 eV (17%), r²SCAN 0.39 eV (18%). At the Si and Ge of a channel, its barriers counted from H₂ in the gas were on average 0.33 eV too low (21%), and its energies to free an H atom 0.48 eV too high (18%). Some of the measured barriers count from H₂ dissolved in the oxide, which could move that first error by 0.1 eV (6%) either way. Those are all in Si, SiGe, SiC or SiO₂, and no other material's, passivant's or step's energy was checked. In 162 cases drawn at random, a wider search from another seed found a top over 0.1 eV lower in r²SCAN for 11, by up to 1.05 eV (65% of its barrier). In 124 cases, VASP's r²SCAN barrier on the same structures differed by 0.01 eV on average (0.9%). A site alone was relaxed once from the clean stack's structure, with no search for lower forms. ", "notes": ["In HSE06 and r²SCAN the start's H₂ is stretched, so it is bound to the site and not free.", "In r²SCAN another route's start, with the reactants placed otherwise, lies 0.34 eV under this one's, so the barrier from there is that much higher."], "conventions": "The reaction energy is the end's less the start's. Each is this route's own local minimum, with the reactants or the products side by side, and their lowest form can lie well under it. Atoms keep their numbers in the clean stack, but for added ones and the site's own H, which follow those, and z runs across the layers. Each near atom is given in one periodic image, so a bond may cross the cell's edge. An IAO charge is an atom's charge in our DFT code's intrinsic atomic orbitals.", "bonds_in_HSE06": {"broken": ["Hf9–O204", "Hf11–O69", "Hf20–O50", "Hf28–O89", "H226–H227"], "formed": ["Hf8–H226", "Hf9–O100", "Hf14–O50", "Hf39–O105", "Si131–H227"]}, "barrier_eV": {"HSE06": 0.23, "HISS": 0.28, "r²SCAN": 0.18, "r²SCAN+rVV10": 0.19, "RPBE": 0.23}, "reverse_barrier_eV": {"HSE06": 1.4, "HISS": 1.59, "r²SCAN": 1.37, "r²SCAN+rVV10": 1.37, "RPBE": 1.23}, "reaction_energy_eV": {"HSE06": -1.17, "HISS": -1.31, "r²SCAN": -1.18, "r²SCAN+rVV10": -1.18, "RPBE": -1.0}, "eV over the neutral site alone and H₂ in the gas": {"start": {"HSE06": 0.64, "HISS": 0.61, "r²SCAN": 0.53, "r²SCAN+rVV10": 0.42, "RPBE": 0.96}, "top": {"HSE06": 0.87, "HISS": 0.89, "r²SCAN": 0.72, "r²SCAN+rVV10": 0.61, "RPBE": 1.2}, "end": {"HSE06": -0.53, "HISS": -0.7, "r²SCAN": -0.65, "r²SCAN+rVV10": -0.76, "RPBE": -0.03}}, "agreement_of_the_functionals": {"spread_of_the_barrier": "0.10 eV, or 43% of HSE06's barrier", "all_give_the_reaction_energy_one_sign": true}, "paths": {"HSE06": {"distance_along_it_angstrom": [0.0, 0.91, 1.7, 2.67, 3.59, 4.33, 5.23], "uncorrected_energy_eV": [0.0, 0.23, -0.25, -0.53, -0.93, -1.06, -1.16], "lengths_angstrom": {"Hf8–H226": [4.12, 3.72, 3.55, 2.99, 2.22, 2.06, 2.01], "Hf9–O100": [3.52, 3.32, 3.09, 2.47, 2.19, 2.16, 2.14], "Hf9–O204": [2.42, 2.46, 2.49, 2.77, 2.92, 3.02, 3.1], "Hf11–O69": [2.49, 2.49, 2.48, 2.63, 2.83, 3.05, 3.25], "Hf14–O50": [2.99, 3.03, 3.07, 3.04, 2.92, 2.54, 2.26], "Hf19–H226": [2.19, 1.94, 1.92, 1.95, 2.03, 2.02, 2.0], "Hf20–O50": [2.27, 2.25, 2.22, 2.26, 2.36, 2.73, 3.13], "Hf28–O89": [2.54, 2.54, 2.53, 2.64, 2.71, 2.85, 3.1], "Hf39–O105": [2.99, 2.98, 2.98, 2.9, 2.87, 2.76, 2.41], "Si131–H227": [2.21, 1.75, 1.49, 1.48, 1.47, 1.47, 1.47], "H226–H227": [0.78, 1.05, 1.8, 1.86, 1.88, 1.85, 1.84]}}, "r²SCAN": {"distance_along_it_angstrom": [0.0, 0.83, 1.61, 2.47, 3.33, 4.16, 5.03], "uncorrected_energy_eV": [0.0, 0.18, -0.28, -0.55, -0.92, -1.07, -1.18], "lengths_angstrom": {"Hf8–H226": [4.08, 3.72, 3.54, 3.03, 2.31, 2.06, 2.0], "Hf9–O100": [3.49, 3.3, 3.07, 2.51, 2.21, 2.16, 2.14], "Hf9–O204": [2.43, 2.47, 2.5, 2.73, 2.89, 3.0, 3.08], "Hf11–O69": [2.45, 2.45, 2.45, 2.56, 2.73, 2.99, 3.22], "Hf14–O50": [2.97, 3.01, 3.05, 3.02, 2.94, 2.6, 2.26], "Hf19–H226": [2.17, 1.94, 1.91, 1.94, 2.01, 2.01, 1.99], "Hf20–O50": [2.27, 2.25, 2.22, 2.25, 2.33, 2.65, 3.11], "Hf28–O89": [2.53, 2.54, 2.54, 2.62, 2.71, 2.91, 3.07], "Hf39–O105": [2.97, 2.96, 2.95, 2.9, 2.84, 2.65, 2.43], "Si131–H227": [2.18, 1.76, 1.49, 1.48, 1.48, 1.47, 1.47], "H226–H227": [0.78, 1.04, 1.78, 1.87, 1.89, 1.86, 1.85]}}}, "hydrogen's_vibrations_in_r²SCAN": {"moving_atoms_with_all_others_held": ["H226", "H227"], "harmonic_modes_per_cm": {"start": [487, 670, 723, 800, 1229, 3691], "top": ["495i", 706, 1156, 1244, 1537, 1675], "end": [700, 831, 952, 1266, 1497, 2235], "H₂ in the gas": [4437]}, "zero_point_energy_to_add_eV": {"barrier": {"H": -0.08, "D": -0.056}, "top_over_H₂_in_the_gas": {"H": 0.12, "D": 0.08}, "reverse_barrier": {"H": -0.072, "D": -0.051}, "reaction_energy": {"H": -0.007, "D": -0.005}}}, "rates": {"about": "Estimates as (kT/h) exp(−barrier/kT), with any zero-point term above, and with no entropy or tunnelling. They are for atoms that already lie as at that end, so the supply of a reactant isn't in them. A barrier under 0.15 eV has none, nor has a path with no top between its ends, or an end that is held or that lies over a dip. The isotope ratio is from the harmonic partition functions of the modes above. An error of 0.1 eV is a factor of 18 at 125 °C, and of 6 at 400 °C.", "forward at 125 °C": {"log10_per_second": {"HSE06": 11.0, "HISS": 10.4, "RPBE": 11.0}, "spread_in_decades": 0.6, "rate_over_that_with_D_for_every_moving_H": 2.6}, "forward at 400 °C": {"log10_per_second": {"HSE06": 12.0, "HISS": 11.6, "RPBE": 12.0}, "spread_in_decades": 0.4, "rate_over_that_with_D_for_every_moving_H": 2.1}, "reverse at 125 °C": {"log10_per_second": {"HSE06": -3.9, "HISS": -6.3, "r²SCAN": -3.5, "r²SCAN+rVV10": -3.5, "RPBE": -1.7}, "spread_in_decades": 4.6, "rate_over_that_with_D_for_every_moving_H": 2.0}, "reverse at 400 °C": {"log10_per_second": {"HSE06": 3.2, "HISS": 1.8, "r²SCAN": 3.4, "r²SCAN+rVV10": 3.4, "RPBE": 4.5}, "spread_in_decades": 2.7, "rate_over_that_with_D_for_every_moving_H": 1.7}}, "electrons_in_HSE06": {"gap of amorphous HfO₂, eV": 5.55, "start": {"iao_charges": {"H226": 0.03, "H227": 0.03, "Si131": 1.11, "Hf19": 1.32}, "localised orbitals over the valence edge of amorphous HfO₂": [{"eV": 1.57, "spin": "both", "filling": 1.0, "largest_shares": {"Si131": 0.36, "Hf19": 0.12, "H227": 0.11, "O76": 0.08}}]}, "top": {"iao_charges": {"H226": -0.14, "H227": -0.02, "Si131": 1.35, "Hf19": 1.27}, "localised orbitals over the valence edge of amorphous HfO₂": [{"eV": 1.55, "spin": "both", "filling": 1.0, "largest_shares": {"H226": 0.28, "Si131": 0.16, "H227": 0.16, "Hf19": 0.1}}]}, "end": {"iao_charges": {"H226": -0.3, "H227": -0.19, "Si131": 1.58, "Hf19": 1.44}, "localised orbitals over the valence edge of amorphous HfO₂": [{"eV": 0.03, "spin": "both", "filling": 1.0, "largest_shares": {"H226": 0.34, "O100": 0.12}}, {"eV": 5.46, "spin": "both", "filling": 0.0, "largest_shares": {"Hf19": 0.17, "Hf8": 0.09, "H226": 0.09, "Hf25": 0.06}}]}}, "ends_in_HSE06": {"start": [{"atom": "H226", "bonds_angstrom": {"H227": 0.775}}, {"atom": "H227", "bonds_angstrom": {"H226": 0.775, "Hf19": 2.141}, "bond_angles_degrees": [83.4]}, {"atom": "Si131", "bonds_angstrom": {"O61": 1.657, "O76": 1.667, "O83": 1.677}, "bond_angles_degrees": [102.5, 103.8, 104.8]}, {"atom": "Hf19", "bonds_angstrom": {"O209": 1.939, "O100": 2.057, "O43": 2.081, "O47": 2.129, "H227": 2.141, "O198": 2.288}}], "end": [{"atom": "H226", "bonds_angstrom": {"Hf19": 1.997, "Hf8": 2.011}, "bond_angles_degrees": [116.1]}, {"atom": "H227", "bonds_angstrom": {"Si131": 1.471, "Hf19": 2.331}, "bond_angles_degrees": [128.8]}, {"atom": "Si131", "bonds_angstrom": {"H227": 1.471, "O61": 1.603, "O76": 1.607, "O83": 1.635}, "bond_angles_degrees": [103.3, 108.2, 109.0, 110.5, 112.0, 113.6]}, {"atom": "Hf19", "bonds_angstrom": {"O209": 1.958, "O43": 1.995, "H226": 1.997, "O47": 2.071, "O198": 2.111, "O100": 2.279, "H227": 2.331}}]}, "near_atoms_in_HSE06_angstrom": {"start": {"H227": [0.42, -0.45, -0.05], "H226": [1.14, -0.66, -0.25], "Si131": [-0.9, 0.93, 1.06], "Hf19": [0.92, 1.34, -1.11], "O209": [1.93, 1.61, 0.52], "O61": [-1.62, -0.34, 1.84], "O100": [0.22, 0.09, -2.59], "O76": [0.02, 1.62, 2.26], "Si148": [1.61, 1.35, 2.08], "O88": [0.21, -2.12, 2.13], "O177": [0.36, -2.7, -1.27], "O83": [-2.16, 2.01, 0.81], "O48": [1.96, -0.14, 2.53], "O198": [2.69, -0.02, -1.64], "O47": [-0.42, 2.95, -1.48], "O207": [2.59, -1.97, 0.84], "Si136": [1.8, -1.72, 2.29], "Si122": [-1.04, -1.42, 2.91], "Hf25": [1.36, -1.7, -2.89], "O193": [-2.54, 1.26, -2.31], "O91": [-2.56, -1.73, -1.99], "Hf8": [-1.7, -0.29, -3.21], "O43": [1.91, 2.59, -2.46], "Hf36": [1.83, -3.73, -0.25], "O220": [-0.62, -2.01, -3.72], "Hf40": [4.15, -1.24, -0.7], "Si134": [-3.26, 2.38, 2.0], "O95": [-4.05, 1.01, 2.22], "Hf14": [3.17, 1.13, -3.33], "O196": [-2.41, 3.08, 3.17], "O69": [-3.64, -0.54, -4.09], "Hf20": [-4.36, -2.31, -2.91], "O50": [5.39, -0.55, -2.22], "Hf9": [0.35, 1.02, -5.98], "Hf11": [-2.93, -0.06, -6.43], "O204": [-1.11, 0.39, -7.81], "O105": [3.05, -2.82, -8.75], "Hf39": [-5.46, -1.19, -8.45], "O89": [1.69, -4.87, -9.26], "Hf28": [1.36, 4.13, -10.79]}, "top, those over 0.1 Å from the start": {"H227": [0.0, 0.0, 0.0], "H226": [0.79, -0.48, -0.49], "Si131": [-0.94, 0.88, 1.19], "O61": [-1.66, -0.36, 1.96], "O100": [0.25, 0.19, -2.76]}, "end, those over 0.1 Å from the start": {"H227": [-0.62, 0.27, 0.17], "H226": [-0.52, -0.25, -1.59], "Si131": [-1.17, 0.83, 1.41], "Hf19": [0.76, 1.28, -1.42], "O209": [1.58, 1.47, 0.35], "O61": [-1.84, -0.35, 2.25], "O100": [0.39, 0.5, -3.53], "O76": [-0.07, 1.6, 2.3], "Si148": [1.5, 1.34, 1.94], "O88": [0.09, -2.07, 2.11], "O177": [0.41, -2.65, -1.36], "O83": [-2.27, 1.92, 0.88], "O198": [2.29, -0.15, -1.7], "O207": [2.45, -1.9, 0.8], "Si136": [1.7, -1.68, 2.25], "Si122": [-1.11, -1.55, 3.08], "Hf25": [1.35, -1.65, -3.04], "O91": [-2.46, -1.79, -2.02], "Hf36": [1.84, -3.66, -0.32], "Hf40": [4.05, -1.21, -0.71], "Si134": [-3.41, 2.41, 2.02], "O95": [-4.21, 1.04, 2.26], "Hf14": [3.27, 1.08, -3.24], "O196": [-2.51, 3.11, 3.17], "O69": [-3.78, -0.54, -3.74], "Hf20": [-4.23, -2.4, -2.97], "O50": [4.85, -0.08, -2.1], "Hf9": [0.46, 0.99, -5.61], "Hf11": [-2.86, 0.04, -6.8], "O204": [-1.21, 0.36, -8.14], "O105": [3.38, -2.61, -8.79], "Hf39": [-5.58, -1.35, -8.59], "O89": [1.86, -4.58, -9.14], "Hf28": [1.35, 3.92, -10.91]}}, "run_times": ["r²SCAN relaxation in our DFT code (225 atoms): 109 s on 16 vCPUs (AMD EPYC).", "r²SCAN single point with a search for lower states in our DFT code, 5 runs (224 to 226 atoms): 203 to 359 s each on 16 vCPUs (AMD EPYC, Intel Xeon).", "sketches of the reaction's routes from a model of springs: 2 s on 2 vCPUs (Intel Xeon).", "searches for saddles and their ends with a learned potential, and not DFT (226 atoms): 36 s on one shared H100.", "r²SCAN single point in our DFT code, 2 runs (226 atoms): 62 to 109 s each on 16 vCPUs (AMD EPYC, Intel Xeon).", "r²SCAN relaxation of a reaction's end in our DFT code, 5 runs (224 to 226 atoms): 154 to 387 s each on 16 vCPUs (AMD EPYC, Intel Xeon).", "r²SCAN elastic band in our DFT code (226 atoms): 1,351 s on 16 vCPUs (Intel Xeon).", "HSE06 relaxation in our DFT code (225 atoms): 633 s on 16 vCPUs (AMD EPYC).", "HSE06 single point with a search for lower states in our DFT code (225 atoms): 48 s on one H200.", "HSE06 relaxation of a reaction's end in our DFT code, 3 runs (224 to 226 atoms): 861 to 1,445 s each on 16 vCPUs (AMD EPYC, AMD EPYC 9755, Intel Xeon 6975P-C).", "HSE06 elastic band in our DFT code (226 atoms): 7,751 s on 32 vCPUs (AMD EPYC 9755).", "HSE06 single point with a search for lower states in our DFT code, 4 runs (224 to 226 atoms): 1,179 to 3,197 s each on 32 vCPUs (AMD EPYC, AMD EPYC 9755, Intel Xeon).", "HISS single point with a search for lower states in our DFT code, 4 runs (224 to 226 atoms): 1,324 to 2,967 s each on 32 vCPUs (AMD EPYC, AMD EPYC 9755, Intel Xeon).", "HISS single point with a search for lower states in our DFT code (225 atoms): 75 s on one H200.", "RPBE single point with a search for lower states in our DFT code, 5 runs (224 to 226 atoms): 91 to 141 s each on 16 vCPUs (AMD EPYC, Intel Xeon).", "r²SCAN+rVV10 single point with a search for lower states in our DFT code, 5 runs (224 to 226 atoms): 117 to 264 s each on 16 vCPUs (AMD EPYC, Intel Xeon).", "r²SCAN displacements of hydrogen in our DFT code, 3 runs (226 atoms): 315 to 437 s each on 16 vCPUs (AMD EPYC, Intel Xeon)."]}